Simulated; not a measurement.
{"material": "amorphous In₅₂Sn₃₂W₁₆ oxide", "family": "amorphous oxide semiconductors", "design": {"base": "In", "second": "W", "second_percent": 16, "third": "Sn", "third_percent": 32, "fourth": null, "fourth_percent": 0}, "nominal_atomic_percent": {"In": 17.93, "O": 65.52, "Sn": 11.03, "W": 5.52}, "method": "The learned potential PET-MAD-S 1.6 cooled 6 melts of about 100 atoms (starting temperature 3400 to 3900 K) at 75 to 87 K/ps, with its pressure corrected to DFT's, to 45% of their starting temperature, and then to 300 K in a few ps. r²SCAN+rVV10 then relaxed each glass's atoms and volume at 0 K. Springs kept the hot anions from pairing. So fast a quench leaves more disorder than a real glass has, and the composition may really crystallise or unmix. VASP then calculated the cells in r²SCAN+rVV10 at one k-point, without spin. A cell counts as relaxed if no force is over 0.15 eV/Å. A learned potential proposes how the ions follow a strain or a field, and directions in which it slides are pinned. That can leave one cell's modulus a fifth too high. The moduli are Voigt's averages, an upper bound. Neighbours are counted within 1.32 times the cation's usual distance to its three nearest anions, and their means are over the cations. The mean bond length averages each kind of bond's median. The formation energy is from the elements' crystals and molecules, whose runs had their own cutoff and k-meshes, with no correction. The electrons' responses are plain r²SCAN's. ε∞ is from our DFT code, by perturbation theory on a 3×3×3 mesh, with the cells as VASP had relaxed them. The ions' part of κ is VASP's, with Born charges from a finite field at one k-point. The spectrum is VASP's, of independent electrons on a 3×3×3 mesh, with the empty bands raised by HSE06's shift. Tauc's line is fitted where α is 30,000 to 200,000 per cm, and no gap is given where it ends well below the cells' lowest transitions. The index is at 633 nm, from our DFT code's ε∞, with that spectrum's dispersion.", "check_against_measurements": {"summary": "Against measurements on dense films and bulk glasses of oxides and oxynitrides, this method's mean error, and its root-mean-square error in a change, were: density 1% low and 5% (45 cases); Young's modulus 18% low and 21% (29 cases); index 1% high and 3% (34 cases); dielectric constant κ 3% low and 37% (76 cases); Tauc gap 13% low and 23% (31 cases, and 1 with no value). Over amorphous materials of all sorts, they were 1% high and 2% for 50 bond lengths, and 1% high and 13% for 53 coordination numbers. No formation energy or thermal conductivity was compared. Those cases had ε∞ from VASP's finite field at one k-point, so the index and κ with our DFT code's ε∞ haven't been compared with measurements.", "properties": {"density": {"bar": "met", "least_change_taken_as_resolved": "12%"}, "Young's modulus": {"bar": "missed, with an error in a change of 21% (23% among films), against a bar of 11% and 64% for predicting no change", "least_change_taken_as_resolved": "26%"}, "refractive index": {"bar": "missed, with an error in a change of 4.1% among films, against a bar of 3.5% and 19% for predicting no change", "least_change_taken_as_resolved": "7%"}, "dielectric constant κ": {"bar": "missed, with an error in a change of 37% (45% among films), against a bar of 15% and 90% for predicting no change", "least_change_taken_as_resolved": "57%"}, "mean bond length": {"bar": "missed, with an error in a change of 2.7% among films, against a bar of 2% and 22% for predicting no change", "least_change_taken_as_resolved": "4%"}, "mean coordination number": {"bar": "missed, with an error in a change of 13% (15% among films), against a bar of 10% and 69% for predicting no change", "least_change_taken_as_resolved": "17%"}}}, "density_g_per_cm3": {"mean": 6.803, "standard_error": 0.062, "cells": 6}, "youngs_modulus_gpa": {"mean": 103.234, "standard_error": 4.133, "cells": 6}, "refractive_index": {"mean": 2.133, "standard_error": 0.024, "cells": 4}, "static_dielectric_constant": {"mean": 16.32, "standard_error": 0.787, "cells": 4}, "tauc_gap_ev": {"mean": 3.106, "standard_error": 0.102, "cells": 4}, "mean_coordination": {"mean": 5.691, "standard_error": 0.053, "cells": 6}, "mean_bond_length_angstrom": {"mean": 2.084, "standard_error": 0.005, "cells": 6}, "formation_energy_ev_per_atom": {"mean": -1.867, "standard_error": 0.005, "cells": 6}, "reuss_lower_bound_on_youngs_modulus_gpa": 97.396, "neighbours": {"In": {"O": {"number": 5.778, "median_distance_angstrom": 2.16}}, "O": {"In": {"number": 1.588, "median_distance_angstrom": 2.16}, "Sn": {"number": 0.957, "median_distance_angstrom": 2.055}, "W": {"number": 0.453, "median_distance_angstrom": 1.878}}, "Sn": {"O": {"number": 5.697, "median_distance_angstrom": 2.055}}, "W": {"O": {"number": 5.394, "median_distance_angstrom": 1.878}}}, "spectrum": {"note": "Near and below the gap it includes the defect states that so fast a quench leaves.", "photon_energy_ev": [2.1, 2.6, 3.1, 3.6, 4.1, 4.6, 5.1, 5.6, 6.1], "epsilon_2": [0.0, 0.009, 0.068, 0.296, 0.768, 1.435, 2.292, 3.099, 3.54]}, "notes_on_the_results": {"remarks": ["HSE06's highest filled and lowest empty levels at Γ, which may be a defect's, lie 2.92, 2.65, 3.10, 2.40 eV apart in the cells. It puts the six levels on each side of the gap 1.08 eV further apart, on average, than r²SCAN does.", "Tauc's line is fitted to the cells' mean r²SCAN spectrum of independent electrons, raised by that much, where α is 30,000 to 200,000 cm⁻¹. α first reaches 10,000 cm⁻¹ at 3.30 eV and 100,000 cm⁻¹ at 4.40 eV.", "The cells' own indices are 2.090, 2.146, 2.101, 2.194, and those cells' mean density is 6.822 g/cm³."]}, "run_times": ["r²SCAN response to a field in our DFT code, 4 runs (98 to 102 atoms): 33 to 45 s each on one H100."]}